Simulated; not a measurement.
{"formula": "K3Ce3ZrS8", "space_group": "R-3m", "property": "refractive index and optical absorption", "method": {"name": "r²SCAN+rVV10 by independent particles, moved to HSE06's gap, without excitons, local fields, phonons or spin–orbit coupling", "program": "dft", "known_error": "We have no test on magnets, and in our tests on 54 other crystals with direct gaps over 1.2 eV, it missed the refractive index measured below the gap by 3% on average."}, "notes": ["Spin–orbit coupling, which is left out, splits a partly filled f shell, and may change the gap and this spectrum markedly.", "The onsets share the error of HSE06's gap. We have no test on such magnets, and in our tests on 44 magnetic insulators of 3d metals HSE06 missed the measured gap by 0.7 eV on average.", "The remaining notes are on the crystal's structure and ground state.", "r²SCAN leaves the 4f electron of trivalent Ce at the Fermi level, which can make an insulator a metal. A partly filled 4f shell has several states in r²SCAN, and a calculation can end in one that is up to 0.1 eV per atom above the lowest.", "Beside the open 4f shell of trivalent Ce, Eu or Yb, the gap in r²SCAN+rVV10 usually opens at the 4f levels, and was 4 to 8 times too narrow in our tests on five oxides.", "r²SCAN+rVV10 can choose the wrong magnetic order, or give one to a crystal that really has none."], "caution": "Some of these results are doubtful; see the notes after them.", "structure": {"cell": {"a": 8.213, "c": 22.044}, "sites": [["K", "9d", 0.5, 0, 0.5], ["Ce", "9e", 0.5, 0, 0], ["Zr", "3a", 0, 0, 0], ["S", "6c", 0, 0, 0.2629], ["S", "18h", 0.1528, 0.8472, 0.0655]], "relaxed_in": "r²SCAN+rVV10", "starting_structure": "a calculated one from the Alexandria database"}, "values": {"refractive_index_at_long_wavelengths": 2.05, "electronic_permittivity": 4.19, "refractive_index_at_589_nm": 2.12, "refractive_index_at_589_nm_by_polarisation": {"across c": 2.18, "along c": 1.99}, "birefringence_at_long_wavelengths": 0.152, "birefringence_at_589_nm": 0.186, "abbe_number": null, "onset_of_direct_absorption_at_1_per_μm_eV": 2.74, "onset_above_band_gap_eV": 0.13, "onset_of_direct_absorption_at_10_per_μm_eV": 5.04, "direct_absorption_at_589_nm_per_μm": 0, "efficiency_of_an_ideal_solar_cell_0.5_μm_thick_by_direct_absorption_percent": 7.3}, "ground_state": {"method": "r²SCAN+rVV10", "program": "dft", "energy_above_hull_meV_per_atom": 24, "magnetic_order": "ferrimagnetic", "kind_of_order_is_decided_in_this_method": false}, "notes_on_the_results": {"notes": ["Every transition is moved up by 2.15 eV, which makes the least direct gap 2.61 eV, as in HSE06. That is also its band gap.", "The transition across r²SCAN+rVV10's least direct gap, at Γ, is weak: its Kane energy 2|p|²/m is 0.02 eV, as a mean over polarisations (0.02 across c and 0.00 along c). The first transition at that point whose mean Kane energy is 1 eV or more lies 2.38 eV higher.", "Some polarisation reaches 1 per μm at 2.64 eV, and at 3.79 eV all of them do, a spread of 1.15 eV. By axis, it is first reached at 2.69 eV across c and 2.99 eV along c. In between, the strongest absorption falls back to 0.85 per μm, at 3.58 eV.", "Up to 10 eV, the mean ε₂, smoothed by 0.1 eV, has peaks of 0.41 at 3.1 eV, 5.4 at 5.4 eV, 5.4 at 6.2 eV and 6.3 at 9.0 eV.", "The mean index rises by 0.0712 from 656 to 486 nm, for an Abbe number of 15.7, which doesn't count, since the crystal absorbs at or near those wavelengths.", "The mean indices, the absorption, its onsets and the efficiency are from n and k averaged over the three principal polarisations, whose permittivities are the eigenvalues of the complex tensor. The electronic permittivity is the mean of those eigenvalues in the static limit, and so needn't be the mean index squared.", "Sunlight (AM1.5G) offers 5.0 mA/cm² above the band gap of 2.61 eV, of which a film 500 nm thick on a mirror, with no reflection at its front, absorbs 3.4. With only the radiative loss of a perfect absorber with that gap, a film's efficiency would be 7.3%. That is as uncertain as the absorption near the edge.", "The shift exceeds the gap that it corrects, so the strength of the absorption near the edge is uncertain. Where that absorption is strong, the index is uncertain too, even at long wavelengths. A first run for the spectrum, which isn't listed, settled in another electronic state. It was repeated from the ground state's saved density, and its time includes finding that density again. That density is from an SCF without the optical output, with a smearing of 0.05 eV, starting moments of up to 0.99 μB (the ground state's reach 0.99) and the setting mixing: {negative_modes: turned}. The listed iterations are the optical run's alone. The same happened to the run for the transitions at the least direct gap. In a magnet one shift for all transitions is crude, and those within an ion's own shell, which colour many such crystals, are missing. r²SCAN+rVV10 misplaces the f levels of Ce, so the transitions from or to them are unreliable.", "The order of its spins splits polarisations that the given structure makes alike, so the spread of the onsets is unsure, and the birefringence may owe something to that order.", "The remaining notes are on the crystal's structure and ground state.", "The magnetic order is undecided, since the lowest states are too close to rank with confidence.", "The magnetic order is in doubt, since the runs that ranked the orders may have filled the orbitals differently."]}, "run_times": {"this_property": ["HSE06 single point with band energies (15 atoms, 16 k-points, bands at 3 k-points, spin-polarised): 9.2 min on 16 vCPUs (Intel Xeon).", "r²SCAN+rVV10 single point with independent-particle optics, 2 runs (15 atoms, 128 k-points, spin-polarised): 15 min (1 k-point for the optics, 61 empty bands) and 69 min (117 empty bands, k·p interpolation between the k-points) on 16 vCPUs (Intel Xeon).", "Together these used 25 vCPU-hours."]}}